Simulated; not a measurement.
{"formula": "Ag2In2GeS6", "space_group": "Cc", "property": "pair of antisites", "of": {"defect": "Ag and In on each other's sites", "charge": 0}, "method": {"name": "r²SCAN supercell, relaxed in a fixed cell", "program": "dft", "known_error": "It wasn't checked against measurement; in our tests larger cells changed it by up to 0.52 eV, and may change it by more where the two atoms aren't neighbours or leave their sites."}, "notes": ["Two nearby atoms of unlike elements, from among Ag, Ge and In, were exchanged in a supercell of 66 atoms that repeats every 12.3 Å, and all atoms were relaxed in the fixed cell.", "Only the neutral defect was calculated, though in a crystal with a gap a charged one may cost less.", "An element's sites are numbered in the order in which the structure lists them.", "The remaining notes are on the crystal's structure and ground state.", "r²SCAN puts Cu's and Ag's filled d levels too high, so such a compound's gap is typically 0.6 to 1.1 eV too narrow, and can close."], "caution": "The crystal's structure or ground state is in some doubt; see the notes after the results.", "structure": {"cell": {"a": 12.338, "b": 7.255, "c": 12.313, "beta": 109.51}, "sites": [["Ag", "4a", 0, 0.0888, 0], ["Ag", "4a", 0.1991, 0.2845, 0.6499], ["In", "4a", 0.0192, 0.4062, 0.3017], ["In", "4a", 0.3398, 0.0652, 0.9984], ["Ge", "4a", 0.2724, 0.235, 0.2431], ["S", "4a", 0.0085, 0.2613, 0.4812], ["S", "4a", 0.1985, 0.0065, 0.8007], ["S", "4a", 0.2005, 0.2579, 0.0542], ["S", "4a", 0.2207, 0.4841, 0.3175], ["S", "4a", 0.3929, 0.2243, 0.6142], ["S", "4a", 0.4608, 0.2405, 0.2961]], "relaxed_in": "r²SCAN", "starting_structure": "a calculated one from the Materials Project"}, "values": {"energy_to_exchange_two_nearby_atoms_eV": 1.01}, "ground_state": {"method": "r²SCAN", "program": "dft", "energy_above_hull_meV_per_atom": 0, "magnetic_order": "none"}, "notes_on_the_results": {"notes": ["The cheapest pair is Ag1–In2 (4.28 Å), whose exchange takes 1.01 eV.", "The mean distance to the atoms that were nearest to each site goes from 2.62 to 2.53 Å with In on Ag1's site (4 S, which end at 2.45 to 2.60 Å) and from 2.50 to 2.73 Å with Ag on In2's site (4 S, which end at 2.46 to 3.38 Å). Those atoms are each site's nearest before the swap, and needn't be so afterwards. The distances that shorten by 0.4 Å or more, to under 3.6 Å, are 1 Ag–Ag from 3.89 to 3.06 Å, 1 In–S from 3.72 to 2.70 Å, 1 Ag–Ag from 4.20 to 3.55 Å, 1 Ge–In from 3.65 to 3.22 Å and 1 Ag–S from 3.53 to 3.08 Å. In all, 1 In and 1 Ag move by 0.7 to 0.8 Å.", "The crystal's gap in r²SCAN is 1.38 eV, and the swap leaves no level deep in it, and no free electrons or holes. Its filled levels lie up to about 0.2 eV above the valence band.", "A learned potential (PET-OMat) gave DFT its first guesses, and found no other low minimum by pushing the atoms around this pair, leaving aside any in which it goes back. Also relaxed: Ag2–In2 (4.34 Å), 0.06 eV higher; Ag1–In2 (3.98 Å), 0.11 eV higher; Ag2–In1 (4.01 Å), 0.12 eV higher; Ag2–In2 (3.89 Å), 0.16 eV higher; Ag1–In1 (4.31 Å), 0.18 eV higher; Ag2–In1 (4.21 Å), 0.18 eV higher; Ag1–In2 (4.20 Å), 0.21 eV higher; Ag1–In1 (4.39 Å), 0.21 eV higher; Ag1–In1 (4.45 Å), 0.22 eV higher; Ag2–In1 (4.03 Å), 0.24 eV higher; Ag2–In2 (4.36 Å), 0.28 eV higher; Ge–In2 (3.68 Å), 0.30 eV higher; and 3 more. Further pairs were relaxed only with that potential, which puts Ag2–Ge (3.69 Å), Ag1–Ge (3.83 Å), Ag1–Ge (3.69 Å) and Ag2–Ge (3.96 Å) higher, though it can misrank them.", "The remaining notes are on the crystal's structure and ground state.", "Learned potentials relaxed some other structures of this formula and put them higher, and DFT didn't calculate them, so one may still be lower."]}, "run_times": {"this_property": ["The learned potential PET-OMat, relaxations of a supercell with an antisite pair (66 atoms, 20 defect positions): 2.1 min on 16 vCPUs (AMD EPYC).", "r²SCAN relaxation in a fixed cell, 17 runs (66 atoms, 5 k-points): from 47 s (7 steps) to 1.8 min (5 steps) on 16 vCPUs (Intel Xeon), summing to 18 min.", "r²SCAN single point, 36 runs (66 atoms): from 40 s to 89 s (both of those: 5 k-points, spin-polarised) on 16 vCPUs (Intel Xeon), summing to 34 min.", "r²SCAN single point, 2 runs (22 atoms): 25 s (15 k-points) and 41 s (36 k-points) on 4 vCPUs (Intel Xeon).", "Together these used 15 vCPU-hours.", "Its runs, timed or not, include those on the perfect crystal."]}}